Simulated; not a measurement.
{"formula": "Li2TiSe3", "space_group": "C2/m", "property": "spin–orbit splittings at the band edges", "method": {"name": "r²SCAN with spin–orbit coupling", "program": "dft", "known_error": "In our tests on 11 semiconductors with no atom heavier than tellurium, r²SCAN's split-off energies were typically 5% under the measured ones (in Carrier and Wei, arXiv:cond-mat/0403409), while its gaps are usually too narrow, and its spin splittings have had only one test against measurement (Sakano et al., arXiv:1205.3005)."}, "notes": ["The bands, and so the gap, were made self-consistent with spin–orbit coupling, with no atom moved.", "The crystal has an inversion, which with time reversal keeps every level twofold, so no band's spins are split.", "Coordinates of k are in the reciprocal axes of the conventional cell."], "structure": {"cell": {"a": 6.495, "b": 11.258, "c": 6.652, "beta": 109.18}, "sites": [["Li", "2a", 0, 0, 0], ["Li", "2d", 0, 0.5, 0.5], ["Li", "4g", 0, 0.337, 0], ["Ti", "4h", 0, 0.168, 0.5], ["Se", "4i", 0.2263, 0, 0.7352], ["Se", "8j", 0.2454, 0.1761, 0.2662]], "relaxed_in": "r²SCAN", "starting_structure": "a calculated one from the Alexandria database"}, "values": {"r²SCAN_gap_without_the_coupling_eV": 0.66, "r²SCAN_gap_with_the_coupling_eV": 0.54, "valence_top_at": "Γ", "conduction_bottom_at": "zone-boundary point k = (0, 1, 0)", "valence_split_off_energy_eV": 0.43, "valence_spin_splitting_meV": 0, "valence_spin_splitting_coefficient_α_eV_Å": 0, "conduction_spin_splitting_meV": 0, "conduction_spin_splitting_coefficient_α_eV_Å": 0}, "ground_state": {"method": "r²SCAN", "program": "dft", "energy_above_hull_meV_per_atom": 0, "magnetic_order": "none"}, "notes_on_the_results": {"notes": ["Without the coupling, the valence edge at Γ has three levels within 233 meV. With it, the second pair of levels there lies 121 meV lower than the first, and the third 533 meV lower. That fits one threefold level which the crystal field has split, with a split-off energy of 431 meV, though the levels' orbitals weren't examined.", "Without the coupling, the conduction edge isn't a threefold level that lies clear of the other bands, so it gets no split-off energy.", "The remaining notes are on the crystal's structure and ground state.", "At its size, the gap in r²SCAN is typically 20 to 40% too narrow, by our tests, and can be under half the real one."]}, "run_times": {"this_property": ["r²SCAN+SOC single point with band energies (12 atoms, 80 k-points, with a search for the band edges over many further k-points): 22 s on 16 vCPUs (Intel Xeon)."]}}